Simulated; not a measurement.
{"formula": "Pb2MnUO6", "space_group": "C2/m", "property": "effective masses", "method": {"name": "r²SCAN+U without spin–orbit coupling or phonons, as the bare bands' conductivity masses, averaged over each edge's carriers at 300 K", "program": "The DFT code and BoltzTraP2 26.3.1", "known_error": "We have no test on magnets or on bands as narrow as its electrons', whose masses depend strongly on the functional and the U, and whose real carriers often hop as small polarons."}, "notes": ["A carrier's mass is the harmonic mean over directions.", "The distance to the next band is the least at one k-point, among the states within 0.1 eV of the edge.", "A density-of-states mass is that of one band with both spins which would hold as many carriers.", "The moments are held in their order, which a real crystal may have lost at 300 K. Another order, even of nearly the same energy, can halve or double a heavy mass.", "These masses can depend strongly on the U, and with the same U two codes differed by a quarter in one of our tests. Real carriers in such a crystal may hop as small polarons, which are left out.", "In reality an actinide's 5f bands are much changed by spin–orbit coupling and by correlation, which are left out, so the figures for any edge that is made of them are only a rough guide.", "Coordinates of k are in the reciprocal axes of the conventional cell.", "The remaining notes are on the crystal's structure and ground state.", "In our tests on oxides of divalent Mn or Ni, the gap in r²SCAN with a U was mostly too narrow, by up to 1.8 eV.", "r²SCAN+U can choose the wrong magnetic order, or give one to a crystal that really has none."], "caution": "Some of these results are doubtful; see the notes after them.", "structure": {"cell": {"a": 10.103, "b": 5.893, "c": 6.086, "beta": 125.89}, "sites": [["Pb", "4i", 0.254, 0, 0.795], ["Mn", "2a", 0, 0, 0], ["U", "2d", 0, 0.5, 0.5], ["O", "4i", 0.2643, 0, 0.344], ["O", "8j", 0.0576, 0.2505, 0.8049]], "relaxed_in": "r²SCAN+U (U = 1.7 eV on Mn and 1 eV on uranium)", "starting_structure": "a calculated one from the Alexandria database"}, "values": {"electron_mass_mₑ": 12, "electron_masses_by_direction_mₑ": {"at 6° from [10−1]": 7.6, "along b": 14, "at 26° from the normal to the ab plane": 24}, "electron_density_of_states_mass_mₑ": 13, "effective_density_of_conduction_states_at_300_K_per_cm3": 1.1e+21, "conduction_bottom_at": "zone-boundary point k = (0.5, 0.5, −0.5)", "distance_to_the_next_conduction_band_of_its_spin_eV": 0.49, "distance_to_the_conduction_bottom_of_the_other_spin_eV": 0.13, "hole_mass_mₑ": 2.2, "hole_masses_by_direction_mₑ": {"along b": 1.4, "at 3° from c": 1.7, "at 3° from the normal to the bc plane": 11}, "hole_density_of_states_mass_mₑ": 2.5, "effective_density_of_valence_states_at_300_K_per_cm3": 9.8e+19, "valence_top_at": "zone-boundary point k = (0.5, 0.5, 0)", "distance_to_the_next_valence_band_of_its_spin_eV": 0.39, "distance_to_the_valence_top_of_the_other_spin_eV": 0.94}, "ground_state": {"method": "r²SCAN+U", "program": "dft", "energy_above_hull_meV_per_atom": 49, "magnetic_order": "ferromagnetic"}, "notes_on_the_results": {"notes": ["HSE06 puts the conduction bottom at zone-boundary point k = (1, 0, −0.5), so the electrons' masses may differ from these.", "The gap of these bands, 1.05 eV, is well under HSE06's, 2.17, but HSE06 can overstate the gaps of such compounds, so either may be the nearer."]}, "run_times": {"this_property": ["r²SCAN+U single point with band energies, 5 runs (10 atoms, 300 k-points, spin-polarised): from 17 s (bands at 320 k-points) to 43 s (bands at 301 k-points) on 16 vCPUs, summing to 2.7 min.", "BoltzTraP2, band interpolation and Boltzmann transport (10 atoms, 4 bands, 604 irreducible k-points): 9 s on 4 vCPUs (AMD EPYC).", "Together these used 44 vCPU-minutes."]}}